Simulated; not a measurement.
{"formula": "NbCoNiB2", "space_group": "I-4m2", "property": "relaxed structure and formation energy", "method": {"name": "r²SCAN", "program": "dft", "known_error": "On alloys and other crystals with few anions or none in our tests, it missed measured formation enthalpies by 0.05 eV per atom and volumes by 1.5% on average. Its competing phases and elements may have used any of our builds. Put on one zero, their energies agreed within 0.13 meV per atom in nine of ten, but about one magnetic run in fifty ended in another state."}, "notes": ["A learned potential took the relaxation's first steps, and DFT finished it. No distortion of lower symmetry was looked for, except any that an order of spins or orbitals brings, so the crystal may be unstable against one.", "The hull is built from a list of measured and predicted phases of these elements, in the same method. Most of those were relaxed by a learned potential and then loosely by DFT, which in a few left the potential's cell as it was.", "In our tests the cohesive energies of 22 transition metals missed by 0.4 eV per atom on average, and a compound carries its elements' errors in proportion.", "The states at the Fermi level are averaged over about 0.1 eV.", "Our list of phases has no other structure of this formula, so none was compared.", "r²SCAN puts the magnetic metals Cr, Fe and Co too low in energy beside many of their compounds, so one that has been made can seem unstable, most of all where that element is among its competing phases. In our tests, the formation energies of CoSb, Co₂P, Zr₂Co, HfCo₂, FeGe, FeSi and Cr₃Si lay about 0.1 to 0.2 eV per atom above measured ones, but those of Pt's alloys with Cr or Fe (CrPt₃, FePt, FePt₃ and Fe₃Pt) lay about as far below."], "structure": {"cell": {"a": 3.333, "c": 8.621}, "sites": [["Nb", "2a", 0, 0, 0], ["Co", "2c", 0, 0.5, 0.25], ["Ni", "2d", 0, 0.5, 0.75], ["B", "4e", 0, 0, 0.3951]], "relaxed_in": "r²SCAN", "before_relaxation": {"source": "a calculated one from the Open Quantum Materials Database", "space_group": "I-4m2", "cell": {"a": 3.357, "c": 8.684}, "sites": [["Nb", "2a", 0, 0, 0], ["Co", "2c", 0, 0.5, 0.25], ["Ni", "2d", 0, 0.5, 0.75], ["B", "4e", 0, 0, 0.3961]]}}, "values": {"formation_energy_eV_per_atom": -0.518, "energy_above_hull_meV_per_atom": 18, "cohesive_energy_eV_per_atom": 6.16, "band_gap_eV": 0.0, "states_at_fermi_level_per_eV_per_atom": 0.41, "unenhanced_sommerfeld_coefficient_mJ_per_K2_per_mol_of_atoms": 0.97, "density_g_per_cm3": 8.05, "volume_Å3_per_atom": 9.58, "magnetic_order": "none", "dimensions_of_bonding": 3, "is_polar": false, "nearest_neighbours_Å": {"B–B": 1.81, "Co–B": 2.08, "Ni–B": 2.08, "Nb–B": 2.52}, "neighbours": {"Nb": "8 B at 2.52 Å, 4 Co at 2.72 Å, 4 Ni at 2.72 Å and 4 Nb at 3.33 Å", "Co": "4 B at 2.08 Å, 4 Ni at 2.36 Å and 4 Nb at 2.72 Å [CoB₄ tetrahedron]", "Ni": "4 B at 2.08 Å, 4 Co at 2.36 Å and 4 Nb at 2.72 Å [NiB₄ tetrahedron]", "B": "1 B at 1.81 Å, 2 Co at 2.08 Å, 2 Ni at 2.08 Å and 4 Nb at 2.52 Å"}, "shortest_distances_of_other_pairs_Å": {"Co–Co": 3.33, "Ni–Ni": 3.33}, "lowest_mixture_of_other_formulas": [{"formula": "NbNiB2", "space_group": "Pnma", "share_of_atoms": 0.8, "formation_energy_eV_per_atom": -0.671, "structure_is_from": "the Materials Project"}, {"formula": "Co", "share_of_atoms": 0.2}], "energy_above_that_mixture_meV_per_atom": 18}, "notes_on_the_results": {"notes": ["The formation energy is relative to bcc Nb, ferromagnetic fcc Co (lower in r²SCAN than its usual form), ferromagnetic fcc Ni and α-rhombohedral B.", "No lower state came from starting with parallel or opposed spins."]}, "run_times": {"relaxation_and_ground_state": ["The learned potential PET-OMat, first guess at the structure, which DFT may not use (5 atoms): 8 s on 4 vCPUs (AMD EPYC).", "r²SCAN single point, 9 runs: from 6 s (5 atoms, 200 k-points, spin-polarised) to 23 s (10 atoms, 432 k-points, spin-polarised, light settings) on 4 vCPUs (AMD EPYC), summing to 98 s.", "r²SCAN single point (10 atoms, 576 k-points, spin-polarised, light settings): 26 s on 16 vCPUs (AMD EPYC).", "r²SCAN relaxation (5 atoms, 864 k-points, 6 steps): 9 s on 4 vCPUs (AMD EPYC).", "r²SCAN single point with band energies (5 atoms, 864 k-points, bands at 387 k-points): 16 s on 4 vCPUs (AMD EPYC).", "Together these used 16 vCPU-minutes."]}}